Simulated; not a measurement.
{"formula": "RbMnSn2I8", "space_group": "P-1", "property": "relaxed structure and formation energy", "method": {"name": "r²SCAN+U+rVV10 (U = 1.7 eV on Mn)", "program": "our DFT code", "known_error": "On oxides and halides with a U in our tests, it missed measured formation enthalpies by 0.03 eV per atom and volumes by 2% on average. Its competing phases and elements may have used any of our builds. Put on one zero, their energies agreed within 0.13 meV per atom in nine of ten, but about one magnetic run in fifty ended in another state."}, "notes": ["The values with spin–orbit coupling rest on a further run, with no atom moved and the spins started along c. All the others leave it out. In our tests on six compounds, our DFT code and VASP differed by 0.01 eV per atom on average in the coupling's effect on the formation energy.", "The hull is built from a list of measured and predicted phases of these elements, in the same method. Most of those were relaxed by a learned potential and then loosely by DFT, which in a few left the potential's cell as it was.", "The energies of the metals with a U, and of O₂, F₂ and Cl₂, each have a shift that is fitted to measured formation enthalpies.", "A label such as Sn1 counts that element's sites, in the structure's order.", "The formation energy is relative to bcc Rb, Mn's fitted energy, grey Sn and solid I₂.", "Our list of phases has no other structure of this formula, so none was compared.", "Its gap is called direct or indirect in the zone of the magnetic cell, which is twice as large as the crystal's primitive cell and folds its bands.", "In our tests on five chlorides and bromides, the gap in r²SCAN with a U was up to 1.5 eV too narrow.", "r²SCAN+U+rVV10 can choose the wrong magnetic order, or give one to a crystal that really has none."], "caution": "Some of these results are doubtful; see the notes after them.", "structure": {"cell": {"a": 7.384, "b": 14.559, "c": 9.29, "alpha": 87.58, "beta": 73.05, "gamma": 93.2}, "sites": [["Rb", "2i", 0.0066, 0.7477, 0.9926], ["Mn", "2i", 0.0014, 0.7498, 0.5008], ["Sn", "2i", 0.4528, 0.9601, 0.255], ["Sn", "2i", 0.465, 0.4554, 0.256], ["I", "2i", 0.179, 0.6158, 0.6292], ["I", "2i", 0.188, 0.1141, 0.627], ["I", "2i", 0.1962, 0.879, 0.6291], ["I", "2i", 0.2119, 0.363, 0.6336], ["I", "2i", 0.2363, 0.027, 0.0346], ["I", "2i", 0.2365, 0.5264, 0.0397], ["I", "2i", 0.3408, 0.7692, 0.2218], ["I", "2i", 0.3489, 0.2653, 0.2187]], "relaxed_in": "r²SCAN+U+rVV10 (U = 1.7 eV on Mn)", "before_relaxation": {"source": "a calculated one from the Alexandria database", "space_group": "P-1", "cell": {"a": 7.835, "b": 8.198, "c": 9.557, "alpha": 76.58, "beta": 72.97, "gamma": 89.1}, "sites": [["Rb", "1a", 0, 0, 0], ["Mn", "1b", 0, 0, 0.5], ["Sn", "2i", 0.4633, 0.352, 0.2439], ["I", "2i", 0.1382, 0.2602, 0.5666], ["I", "2i", 0.1727, 0.7824, 0.6632], ["I", "2i", 0.2424, 0.5768, 0.068], ["I", "2i", 0.335, 0.0349, 0.2143]]}}, "values": {"formation_energy_eV_per_atom": -0.685, "energy_above_hull_meV_per_atom": 105, "band_gap_eV": 0.25, "gap_is_direct": true, "least_direct_gap_eV": 0.25, "density_g_per_cm3": 4.86, "volume_Å3_per_atom": 39.67, "magnetic_order": "antiferromagnetic", "kind_of_order_is_decided_in_this_method": true, "net_moment_μB_per_formula_unit": 0.0, "formation_energy_with_spin_orbit_eV_per_atom": -0.672, "band_gap_with_spin_orbit_eV": 0.21, "dimensions_of_bonding": 3, "is_polar": false, "nearest_neighbours_Å": {"Mn–I": 2.79, "Sn–I": 2.91, "Rb–I": 3.64}, "neighbours": {"Rb": "10 I at 3.64 to 4.39 Å [1 more I at 4.61 Å]", "Mn": "6 I at 2.79 to 3.08 Å [MnI₆ octahedron, uneven bonds, angles 79 to 100°]", "Sn1 and Sn2": "5 I at 2.91 to 3.62 Å [1 more I at 3.81 to 3.83 Å]", "I1 and I4": "1 Mn at 2.79 to 2.82 Å, 1 Sn at 3.31 to 3.62 Å and 1 Rb at 3.64 to 3.88 Å", "I2 and I3": "1 Mn at 2.81 to 2.89 Å, 1 Sn at 3.36 to 3.55 Å, 1 I at 3.43 Å and 1 Rb at 3.66 to 4.07 Å", "I5 and I6": "2 Sn at 2.97 to 3.15 Å (100 to 102° apart) and 2 Rb (1 at 3.79 to 3.86 and 1 at 4.34 to 4.39 Å)", "I7 and I8": "1 Sn at 2.91 to 2.92 Å, 1 Mn at 3.03 to 3.08 Å (Sn–I–Mn 95 to 96°) and 1 Rb at 3.71 Å"}, "lowest_mixture_of_other_formulas": [{"formula": "RbSnI3", "space_group": "Pnma", "share_of_atoms": 0.417, "formation_energy_eV_per_atom": -1.028, "structure_is_from": "the Materials Project"}, {"formula": "MnI2", "space_group": "P-3m1", "share_of_atoms": 0.25, "formation_energy_eV_per_atom": -0.848, "structure_is_from": "the Materials Project"}, {"formula": "SnI4", "space_group": "Pa-3", "share_of_atoms": 0.208, "formation_energy_eV_per_atom": -0.404, "structure_is_from": "the Materials Project"}, {"formula": "SnI2", "space_group": "P3m1", "share_of_atoms": 0.125, "formation_energy_eV_per_atom": -0.523, "structure_is_by_analogy": true}], "energy_above_that_mixture_meV_per_atom": 105}, "notes_on_the_results": {"notes": ["DFT reaches this structure both by itself and after a learned potential has taken the relaxation's first steps. No distortion of lower symmetry was looked for, except any that an order of spins or orbitals brings, so the crystal may be unstable against one.", "The crystal's relaxation began in space group P-1 with 12 atoms in the primitive cell, and didn't keep that symmetry.", "Through its 6 I, Mn shares edges with 2 Sn, and corners with 2 Sn. Through its 5 I, each Sn shares edges with 1 Mn and 1 Sn, and a corner with 1 Mn. That count leaves out Rb.", "Occupations of the d shells' natural orbitals, out of 1 for each spin, with U = 1.7 eV on Mn: Mn, majority 1.00 × 4, 0.97 and minority 0.14, 0.10, 0.03 × 2, 0.02.", "The electrons with a U may settle in several states, and this is the lowest that a search found in this cell.", "Spin–orbit coupling changes the gap by at most a third, and on average narrows the direct gaps by under a third of the least one, so the bands are taken not to be inverted by it. Its band edges weren't searched for again with spin–orbit coupling, so its gap with that may be too wide."]}, "run_times": {"relaxation_and_ground_state": ["The learned potential PET-OMat, first guess at the structure, which DFT may not use (12 atoms): 8 s on 4 vCPUs (AMD EPYC).", "Our DFT code, r²SCAN+U+rVV10 single point, 35 runs (spin-polarised): from 10 s (12 atoms, 48 k-points, light settings) to 3.9 min (48 atoms, 12 k-points, light settings) on 16 vCPUs, summing to 17 min.", "Our DFT code, r²SCAN+U+rVV10 search for the lowest filling of the orbitals, 2 runs (12 atoms, 6 k-points, spin-polarised, light settings): 45 s each on 4 vCPUs (Intel Xeon).", "Our DFT code, r²SCAN+U+rVV10 search for the lowest filling of the orbitals (48 atoms, 2 k-points, spin-polarised, light settings): 1.9 min on 16 vCPUs (Intel Xeon).", "Our DFT code, r²SCAN+U+rVV10 relaxation, 14 runs (spin-polarised): from 21 s (12 atoms, 36 k-points, 2 steps) to 29 min (48 atoms, 72 k-points, 27 steps) on 16 vCPUs, summing to 88 min.", "Our DFT code, r²SCAN+U+rVV10 single point with band energies, 7 runs (48 atoms, spin-polarised): from 2.0 min (12 k-points, bands at 15 k-points) to 19 min (72 k-points, bands at 38 k-points) on 16 vCPUs, summing to 47 min.", "Our DFT code, r²SCAN+U+rVV10+SOC single point with band energies (48 atoms, 12 k-points, bands at 15 k-points): 4.5 min on 16 vCPUs (AMD EPYC).", "Together these used 42 vCPU-hours."]}}